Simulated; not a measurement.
{"formula": "CaScNi10", "space_group": "Pmmm", "property": "magnetocrystalline anisotropy and orbital moments", "method": {"name": "r²SCAN with spin–orbit coupling, in the projected form, by second variation, summed by tetrahedra, without the spins' canting", "program": "dft", "known_error": "On 20 ferromagnetic metals in our tests, given their measured structures and orders, it had the measured easy direction for 16 and the anisotropy constant within a factor of two for 10, but another order can reverse its sign. r²SCAN has no unique form for spins that can tilt. On 60 random magnets with small cells, in the DFT code but with smearing, older PAW data and coarser k-meshes, the spin–orbit part in its multicollinear form, which we trust less, differed from the projected form's by a median of 21%, and had the other sign for 6."}, "notes": ["The anisotropy field is 2K/M, the magnetic hardness is √(K/μ₀M²), and the bound on the energy product is for a coercivity as large as that field.", "The anisotropy is for 0 K, and includes the dipolar energy. We haven't tested the orbital moments against measurements.", "An element's sites are numbered as they come in the structure.", "The remaining notes are on the crystal's structure and ground state.", "r²SCAN can give a metal moments that are too large, or that the real one lacks, and can choose the wrong order."], "values": {"anisotropy_constant_MJ_per_m3": 0.68, "anisotropy_energy_meV_per_magnetic_atom": 0.066, "easy_axis": "a", "hard_axis": "c", "direction_is_clear_of_the_k_point_error": true, "anisotropy_field_T": 5.4, "magnetic_hardness_parameter": 2.91, "bound_on_the_energy_product_kJ_per_m3": 20, "spin_magnetisation_T": 0.32, "orbital_moments_μB": {"spins along a": {"Sc": -0.005, "Ni1": 0.037, "Ni2": 0.048, "Ni3": 0.029, "Ni4": 0.033, "Ni5": 0.041}, "spins along b": {"Sc": -0.004, "Ni1": 0.029, "Ni2": 0.043, "Ni3": 0.04, "Ni4": 0.036, "Ni5": 0.037}}}, "structure": {"cell": {"a": 3.907, "b": 4.788, "c": 8.299}, "sites": [["Ca", "1a", 0, 0, 0], ["Sc", "1g", 0, 0.5, 0.5], ["Ni", "1d", 0.5, 0, 0.5], ["Ni", "1f", 0.5, 0.5, 0], ["Ni", "2q", 0, 0, 0.3408], ["Ni", "2r", 0, 0.5, 0.1768], ["Ni", "4v", 0.5, 0.2538, 0.2567]], "relaxed_in": "r²SCAN", "starting_structure": "a calculated one, made by putting other elements into a structure from the Materials Project or the Crystallography Open Database and relaxing it with the learned potential PET-OMat"}, "ground_state": {"method": "r²SCAN", "program": "dft", "energy_above_hull_meV_per_atom": 8, "magnetic_order": "ferromagnetic"}, "notes_on_the_results": {"notes": ["Spin–orbit coupling is added to the collinear state by second variation. In r²SCAN the spin moments within atomic spheres are Ca −0.05, Sc −0.13, Ni1 0.53, Ni2 0.59, Ni3 0.44, Ni4 0.49, Ni5 0.55 μB.", "The easiest direction is a. Spins along b cost 0.066 meV per magnetic atom more, and along c, the hardest, 0.072. The barrier between the first two is K = 0.68 MJ/m³, to within about 0.04 from the k-points and how they are summed.", "In meV per magnetic atom, the energy along b less that along a is made of +0.056 from spin–orbit coupling in second variation with smearing, +0.008 from removing the smearing and +0.001 from the dipolar fields between the atoms (without a sample's shape). Half the change in each element's spin–orbit energy is Ca +0.000, Sc +0.000, Ni +0.056. That splits what two elements cause together equally between them, and would add up to the first part if second order were exact.", "Orbital moments are means over a site's atoms, projected on orthogonalised (Löwdin) atomic orbitals, in second variation, and positive where parallel to the atom's spin.", "The dipolar part is summed over the spin density of the run without spin–orbit coupling. It leaves out each atom's field on itself, taking an atom to be all the points that lie nearest to it.", "In its projected form, r²SCAN sees the spin density only along the direction that is being tested, so a tilt of the spins away from that direction has no exchange field. Symmetry lets the spins cant when they lie along some of these directions. The projected form leaves out the energy of that canting, which can exceed the whole anisotropy, and reverse its sign.", "The finest k-mesh has 2,048 points. The directions' energies are summed on it by tetrahedra, which have no smearing but converge more slowly with the k-mesh. The density, the spin and orbital moments and the elements' shares have a Gaussian smearing of 0.1 eV. The PAW data and the cutoff, of 528 eV, are the defaults of the DFT code."]}, "run_times": {"this_property": ["r²SCAN single point (12 atoms, 256 k-points, spin-polarised): 26 s on 8 vCPUs (Intel Xeon).", "NumPy and SciPy, dipolar sum over the spin density: 4 s on 8 vCPUs (Intel Xeon).", "r²SCAN single point with force-theorem magnetic anisotropy, continued from the converged state (12 atoms, 256 k-points, 2,048-point k-mesh for the non-self-consistent bands, spin-polarised): 4.2 min on 8 vCPUs (Intel Xeon).", "Together these used 37 vCPU-minutes."]}}